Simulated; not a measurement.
{"formula": "Fe3Co4Ga", "space_group": "P4/mmm", "property": "magnetocrystalline anisotropy and orbital moments", "method": {"name": "r²SCAN with spin–orbit coupling, in the projected form, by second variation, summed by tetrahedra, without the spins' canting", "program": "dft", "known_error": "On 20 ferromagnetic metals in our tests, given their measured structures and orders, it had the measured easy direction for 16 and the anisotropy constant within a factor of two for 10, but another order can reverse its sign. r²SCAN has no unique form for spins that can tilt. On 60 random magnets with small cells, in the DFT code but with smearing, older PAW data and coarser k-meshes, the spin–orbit part in its multicollinear form, which we trust less, differed from the projected form's by a median of 21%, and had the other sign for 6."}, "notes": ["The anisotropy is for 0 K, and includes the dipolar energy. We haven't tested the orbital moments against measurements.", "An element's sites are numbered as they come in the structure.", "The remaining notes are on the crystal's structure and ground state.", "r²SCAN can give a metal moments that are too large, or that the real one lacks, and can choose the wrong order."], "values": {"anisotropy_constant_MJ_per_m3": -0.1, "anisotropy_energy_meV_per_magnetic_atom": -0.0084, "easy_plane_at_right_angles_to": "c", "direction_is_clear_of_the_k_point_error": true, "field_that_turns_it_out_of_the_plane_T": 0.14, "spin_magnetisation_T": 1.9, "orbital_moments_μB": {"spins along c": {"Fe1": 0.05, "Fe2": 0.047, "Fe3": 0.049, "Co": 0.056}, "spins along a": {"Fe1": 0.05, "Fe2": 0.051, "Fe3": 0.046, "Co": 0.055}}}, "structure": {"cell": {"a": 4.016, "c": 5.69}, "sites": [["Fe", "1a", 0, 0, 0], ["Fe", "1b", 0, 0, 0.5], ["Fe", "1c", 0.5, 0.5, 0], ["Co", "4i", 0, 0.5, 0.2435], ["Ga", "1d", 0.5, 0.5, 0.5]], "relaxed_in": "r²SCAN", "starting_structure": "a calculated one from the Alexandria database"}, "ground_state": {"method": "r²SCAN", "program": "dft", "energy_above_hull_meV_per_atom": 0, "magnetic_order": "ferromagnetic"}, "notes_on_the_results": {"notes": ["Spin–orbit coupling is added to the collinear state by second variation. In r²SCAN the spin moments within atomic spheres are Fe1 3.07, Fe2 3.04, Fe3 3.02, Co 1.70, Ga −0.07 μB. The magnetic atoms are taken to be those of Fe1, Fe2, Fe3 and Co.", "The spins lie in the plane at right angles to c. Along c they cost 0.0084 meV per magnetic atom more, so K = −0.103 MJ/m³, to within about 0.007 from the k-points and how they are summed.", "In meV per magnetic atom, the energy along a less that along c is made of −0.0060 from spin–orbit coupling in second variation with smearing, +0.0010 from removing the smearing and −0.0034 from the dipolar fields between the atoms (without a sample's shape). Half the change in each element's spin–orbit energy is Fe −0.0027, Co −0.0039, Ga +0.0007. That splits what two elements cause together equally between them, and would add up to the first part if second order were exact.", "Orbital moments are means over a site's atoms, projected on orthogonalised (Löwdin) atomic orbitals, in second variation, and positive where parallel to the atom's spin.", "As a magnet it has no easy axis, and so no magnetic hardness.", "The dipolar part is summed over the spin density of the run without spin–orbit coupling. It leaves out each atom's field on itself, taking an atom to be all the points that lie nearest to it. With touching spheres as the atoms, it would be −0.0035 meV per magnetic atom, in place of −0.0034.", "In its projected form, r²SCAN sees the spin density only along the direction that is being tested, so a tilt of the spins away from that direction has no exchange field. Symmetry lets the spins cant when they lie along some of these directions. The projected form leaves out the energy of that canting, which can exceed the whole anisotropy, and reverse its sign.", "The finest k-mesh has 4,536 points. The directions' energies are summed on it by tetrahedra, which have no smearing but converge more slowly with the k-mesh. The density, the spin and orbital moments and the elements' shares have a Gaussian smearing of 0.1 eV. The PAW data and the cutoff, of 561 eV, are the defaults of the DFT code."]}, "run_times": {"this_property": ["r²SCAN single point (8 atoms, 567 k-points, spin-polarised): 35 s on 4 vCPUs (Intel Xeon).", "NumPy and SciPy, dipolar sum over the spin density: 6 s on 4 vCPUs (Intel Xeon).", "r²SCAN single point with force-theorem magnetic anisotropy, continued from the converged state (8 atoms, 567 k-points, 4,536-point k-mesh for the non-self-consistent bands, spin-polarised): 7.8 min on 4 vCPUs (Intel Xeon).", "Together these used 34 vCPU-minutes."]}}